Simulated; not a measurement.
{"formula": "BaYAlSe4", "space_group": "P2_1/m", "property": "band gap", "method": {"name": "HSE06, without phonons or spin–orbit coupling, but for the values that name the coupling", "program": "dft", "known_error": "In our tests on 150 semiconductors to which it gave 1 to 4 eV, HSE06 missed the measured gap by 0.3 eV on average, and was up to about 1 eV too narrow in ionic ones."}, "notes": ["Coordinates of k are in the reciprocal axes of the conventional cell."], "structure": {"cell": {"a": 6.741, "b": 6.951, "c": 8.671, "beta": 107.77}, "sites": [["Ba", "2e", 0.2454, 0.25, 0.0595], ["Y", "2e", 0.2265, 0.25, 0.5544], ["Al", "2e", 0.7703, 0.25, 0.6762], ["Se", "2e", 0.5531, 0.25, 0.4098], ["Se", "2e", 0.5766, 0.25, 0.86], ["Se", "4f", 0.012, 0.508, 0.7207]], "relaxed_in": "r²SCAN+rVV10", "starting_structure": "a calculated one from the Alexandria database"}, "values": {"band_gap_eV": 2.17, "gap_type": "indirect", "valence_top_at": "Γ", "conduction_bottom_at": "zone-boundary point k = (0.5, 0, 0)", "least_direct_gap_eV": 2.42, "least_direct_gap_at": "zone-boundary point k = (0.5, 0, 0)", "band_gap_with_spin_orbit_eV": 2.14}, "ground_state": {"method": "r²SCAN+rVV10", "program": "dft", "energy_above_hull_meV_per_atom": 64, "band_gap_eV": 1.75, "magnetic_order": "none"}, "notes_on_the_results": {"notes": ["The gap with spin–orbit coupling is HSE06's, less the 0.03 eV that the coupling takes from the gap in r²SCAN on this structure."]}, "run_times": {"this_property": ["HSE06 single point with band energies (14 atoms, 24 k-points, bands at 3 k-points): 22 s on 16 vCPUs (AMD EPYC).", "r²SCAN single point, 2 runs (14 atoms): 9 s (24 k-points) and 22 s (96 k-points) on 4 vCPUs (AMD EPYC).", "r²SCAN single point with band energies, 2 runs (14 atoms, 24 k-points): 9 s (bands at 46 k-points) and 16 s (bands at 84 k-points) on 16 vCPUs (AMD EPYC).", "r²SCAN single point with band energies (14 atoms, 24 k-points, bands at 20 k-points): 19 s on 4 vCPUs (AMD EPYC).", "r²SCAN+SOC single point with band energies (14 atoms, 24 k-points, with a search for the band edges over many further k-points): 21 s on 16 vCPUs (AMD EPYC).", "Together these used 21 vCPU-minutes.", "Of these, the runs added for a study of the band edges with spin–orbit coupling (methods run: r²SCAN, r²SCAN+SOC) used 16 vCPU-minutes.", "A calculation may also rest on runs that weren't added for it."]}}